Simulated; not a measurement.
{"formula": "KAuH2F8", "space_group": "C2/m", "property": "effective masses", "method": {"name": "r²SCAN without spin–orbit coupling or phonons, as the bare bands' conductivity masses, averaged over each edge's carriers at 300 K", "program": "The DFT code and BoltzTraP2 26.3.1"}, "notes": ["A carrier's mass is the harmonic mean over directions.", "The distance to the next band is the least at one k-point, among the states within 0.1 eV of the edge.", "Values are capped at 50 mₑ. A heavier mass is only rough, and the interpolation's noise can make it far too light.", "Coordinates of k are in the reciprocal axes of the conventional cell.", "The remaining notes are on the crystal's structure and ground state.", "In our tests on compounds of Rh, Ir, Pd, Pt or Au with oxygen or a halogen, the gap in r²SCAN was typically 30 to 50% narrower than HSE06's, which may itself be too wide."], "caution": "Some of these results are doubtful; see the notes after them.", "structure": {"cell": {"a": 8.441, "b": 5.465, "c": 7.607, "beta": 99.64}, "sites": [["K", "2a", 0, 0, 0], ["Au", "2c", 0, 0, 0.5], ["H", "4i", 0.3014, 0, 0.7703], ["F", "4i", 0.2297, 0, 0.5498], ["F", "4i", 0.3127, 0, 0.8963], ["F", "8j", 0.002, 0.2383, 0.684]], "relaxed_in": "r²SCAN", "starting_structure": "a calculated one from the Alexandria database"}, "values": {"electron_mass_mₑ": 9.1, "electron_masses_by_direction_mₑ": {"along b": 5.1, "along a": 8.1, "normal to the ab plane": "over 50"}, "electron_density_of_states_mass_mₑ": 8.7, "effective_density_of_conduction_states_at_300_K_per_cm3": 6.5e+20, "conduction_bottom_at": "zone-boundary point k = (1, 0, 0)", "distance_to_the_next_conduction_band_eV": 0.06, "hole_mass_mₑ": 4.3, "hole_masses_by_direction_mₑ": {"along a": 2.5, "along b": 3.3, "normal to the ab plane": "over 50"}, "hole_density_of_states_mass_mₑ": 6.2, "effective_density_of_valence_states_at_300_K_per_cm3": 3.8e+20, "valence_top_at": "zone-boundary point k = (1, 0, −0.5)", "distance_to_the_next_valence_band_eV": 0.17}, "ground_state": {"method": "r²SCAN", "program": "dft", "energy_above_hull_meV_per_atom": 29, "magnetic_order": "none"}, "notes_on_the_results": {"notes": ["Electrons, whose edge lies at the zone-boundary point k = (1, 0, 0): 5.09 mₑ along b, 8.13 along a and 110 normal to the ab plane, with a harmonic mean of 9.13. Their density-of-states mass, with all bands and valleys, is 8.73 mₑ. At the edge's own wavevector, the next band lies 0.33 eV higher. Among the states within 0.1 eV of the edge, that vertical distance falls to about 0.06 eV.", "The valence band comes within 0.02 eV of its top at the zone-boundary point k = (1, 0, 0) too.", "Holes, whose edge lies at the zone-boundary point k = (1, 0, −0.5): 2.48 mₑ along a, 3.34 along b and over 660 normal to the ab plane, with a harmonic mean of 4.26. Their band comes within 0.02 eV of that edge at the zone-boundary point k = (1, 0, 0), where the gap counts as direct. Their density-of-states mass, with all bands and valleys, is 6.16 mₑ. At the edge's own wavevector, the next band lies 0.45 eV lower. Among the states within 0.1 eV of the edge, that vertical distance falls to about 0.17 eV.", "The remaining notes are on the crystal's structure and ground state.", "The crystal's relaxation began in space group P-1 with 12 atoms in the primitive cell, and ended within 0.03 Å of the higher symmetry of space group C2/m."], "on_the_method": {"known_error": "We have no test on bands as narrow as its electrons' and holes', whose masses depend strongly on the functional, and whose real carriers often hop as small polarons."}}, "run_times": {"this_property": ["r²SCAN single point with band energies, 4 runs (12 atoms, 60 k-points): from 9 s (bands at 162 k-points) to 28 s (bands at 320 k-points) on 16 vCPUs (Intel Xeon), summing to 73 s.", "r²SCAN single point with band energies (12 atoms, 60 k-points, bands at 14 k-points): 12 s on 4 vCPUs (Intel Xeon).", "BoltzTraP2, band interpolation and Boltzmann transport (12 atoms, 5 bands, 439 irreducible k-points): 8 s on 4 vCPUs (AMD EPYC).", "Together these used 21 vCPU-minutes."]}}